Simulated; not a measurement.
{"material": "amorphous SiO₂/largely crystalline HfO₂ with an oxide layer of Rb, at 10.9×10¹⁴ cations/cm²", "family": "thinner and thicker dipole layers between amorphous silica and largely crystalline hafnia", "design": {"dopant": "Rb", "codopant": null, "share": 50, "cations": 12}, "added_cations_1e14_per_cm2": {"Rb": 10.88}, "method": "Learned potentials made this structure. NEP89 quenched the two films, and PET-MAD relaxed them, and then, with every mass set to 25 u, melted the middle of the stack at 5000 K, held it at 3200 K for 4.5 ps, cooled it to 1400 K in 9 ps and then to 100 K, and relaxed it. r²SCAN at 500 eV (PAW, Γ point, dipole correction) then relaxed it for up to 12 steps, towards 0.12 eV/Å. Atoms tagged 0 stayed where the potentials put them, and those tagged 2 moved as one body. The undoped stacks' and crystalline oxides' values were calculated beforehand in the DFT code, with the same PAW files. A threshold shift is the vacuum step of a blank, which is the same stack with a layer of HfO₂, less this stack's. The blank's layer has as many cations as this one. What HSE06 adds to the blank is taken from a blank with eight. No cell was tested for whether bonds still join the silica to the hafnia.", "check_against_measurements": "At this dose the method failed its check. With La, Al and Y, mean shifts from the blank were 0.37 V off, where predicting no shift gives 0.29, though the three came out in the measured order. From the stack with no layer, which wasn't the check's zero, they were 0.20 V off. The measured values were interpolated or scaled from other doses, and the other elements and quantities are unchecked at this one. No measured shift was compared for Rb.", "limits": "There is no silicon channel, gate metal or fixed charge, and the layer was put at the interface by hand. The potentials have no explicit long-range electrostatics. PET-MAD's energies favour large dipoles more than r²SCAN's do, so it probably exaggerates differences between layers. The slab's free faces can set its gap. The melt's height is fixed by an assumed volume for each oxide, which the added thickness mostly repeats.", "note": "This is one small glass. Its step scatters from glass to glass by 0.6 to 1.2 V, depending on the layer, so only the mean of many is a prediction. A state's shares are as the DFT code divides it among the atoms, and another division would give other shares.", "zero_of_the_shifts": "The blank only adds HfO₂ to HfO₂, which should shift nothing, yet its vacuum step lies 0.41 ± 0.05 V from that of the stack with no layer, for an unknown cause. So the zero of these shifts is unsure by about that much, and those from the blank were mostly more negative than the measured ones.", "threshold_shift_of_all_cells_V": {"mean": -2.973, "standard_error": 0.124, "cells": 98, "mean_from_the_stack_with_no_layer": -2.576}, "r2SCAN": {"vacuum_step_hafnia_less_silica_eV": 1.75, "slab_gap_eV": 2.545, "highest_filled_state_shares": {"Si": 0.0, "O": 0.96, "Hf": 0.04, "Rb": 0.0}, "lowest_empty_state_shares": {"Si": 0.25, "O": 0.67, "Hf": 0.0, "Rb": 0.09}, "threshold_shift_V": -3.826, "largest_force_left_eV_per_angstrom": 0.165, "dopants": {"Rb": {"effective_coordination_number": 5.13, "oxygen_bond_angstrom": 2.882, "share_of_its_oxygens_on_Si": 0.62, "share_of_its_oxygens_on_Hf": 0.38}}, "Si_O_Si_bridges": 46, "oxygens_on_one_Si": 5, "O_O_bonds": 0}, "structure_from_the_learned_potentials": {"cell_angstrom": [10.5, 10.5, 31.0], "elements": "Si Si Si O O Si O Si O O O O O Si O Si O Si O O O Si O O Si O O O O O Si Si Si O Si Si O Si O O O O Si O Si O O O O O Si Si O O O Si Si O O O Si O O Si O O O O O O O O Hf O O O Hf O O O O O O O O O O O Hf Hf O O O O Hf O Hf Hf Hf Hf Hf O O O O Hf O Hf O Hf Hf O O O O Hf O O Hf O Hf Hf Hf O O Hf Hf O Hf Hf O O O O Hf O O O O O O O O O O O Rb Rb O Rb Rb O Rb O Rb Rb O Rb Rb Rb Rb Rb", "tags": "100000100111101010100010000011111100110000011010001111111110111101101000122212212212222111111221112121211212122211211122211221112212212111221221111111111111111111", "positions_angstrom": [[4.144, 5.783, 11.965], [4.351, 6.326, 8.878], [2.448, 8.462, 8.029], [2.838, 4.144, 6.189], [7.627, 9.33, 5.331], [5.653, 1.527, 7.778], [5.271, 0.642, 9.068], [7.677, 0.293, 6.026], [6.146, 0.677, 6.459], [0.308, 4.208, 12.572], [6.62, 7.364, 11.908], [3.896, 6.119, 10.412], [4.166, 7.284, 12.658], [7.079, 5.138, 6.132], [5.592, 9.584, 13.069], [1.261, 4.443, 6.439], [1.774, 3.923, 10.386], [0.442, 7.311, 6.38], [4.789, 9.006, 10.646], [1.574, 8.473, 6.646], [0.241, 3.421, 5.638], [9.214, 2.897, 5.954], [8.227, 5.063, 12.161], [8.537, 1.519, 5.295], [8.112, 7.9, 5.961], [5.745, 7.101, 8.72], [7.882, 7.853, 7.582], [10.353, 6.924, 7.831], [9.703, 3.892, 10.222], [8.962, 10.37, 12.05], [10.187, 7.486, 9.361], [9.747, 10.405, 10.645], [6.933, 5.932, 12.742], [0.437, 6.197, 10.173], [7.291, 6.694, 8.571], [4.309, 4.074, 6.868], [6.218, 9.633, 15.631], [5.332, 8.372, 12.081], [3.362, 9.729, 8.377], [4.557, 2.524, 7.18], [8.149, 4.062, 5.57], [8.451, 0.153, 7.444], [8.473, 1.536, 8.312], [9.676, 8.895, 10.106], [4.157, 10.188, 9.737], [7.405, 5.312, 7.723], [1.344, 8.363, 9.216], [3.285, 7.091, 7.943], [7.002, 2.208, 8.382], [9.685, 7.836, 5.527], [5.984, 0.1, 14.385], [9.329, 3.914, 11.828], [8.503, 6.75, 9.65], [2.921, 4.852, 12.561], [8.793, 2.503, 12.428], [8.897, 0.997, 13.243], [2.083, 0.692, 11.734], [9.026, 1.046, 9.724], [3.27, 0.752, 10.563], [4.376, 4.826, 8.302], [1.793, 3.769, 12.0], [5.556, 5.036, 12.275], [2.177, 2.249, 12.381], [0.53, 4.677, 9.618], [0.984, 4.418, 8.059], [0.718, 0.591, 10.818], [2.294, 10.007, 12.701], [9.368, 2.627, 7.552], [7.412, 0.822, 13.887], [7.318, 6.586, 5.397], [1.026, 5.926, 5.801], [5.529, 4.662, 5.942], [1.398, 6.605, 21.692], [3.877, 6.485, 23.882], [6.364, 1.239, 25.642], [3.877, 9.985, 23.884], [6.416, 2.813, 21.483], [6.406, 6.486, 23.685], [1.159, 6.481, 23.706], [1.782, 7.595, 16.691], [6.363, 4.736, 25.639], [3.565, 1.231, 25.702], [5.541, 4.669, 22.003], [8.804, 8.233, 25.705], [1.119, 4.732, 25.662], [6.364, 8.242, 25.635], [9.133, 2.978, 23.89], [10.036, 10.022, 20.161], [0.816, 6.46, 17.883], [9.269, 8.019, 20.141], [7.6, 0.992, 21.342], [0.218, 4.813, 22.182], [0.049, 4.708, 17.3], [6.406, 9.992, 23.681], [2.416, 6.482, 25.285], [9.733, 1.86, 18.29], [1.349, 3.155, 21.646], [3.676, 1.219, 20.38], [10.251, 1.23, 24.185], [1.219, 10.014, 21.462], [7.657, 9.983, 25.27], [5.385, 8.18, 22.02], [1.16, 9.983, 23.704], [7.448, 8.882, 20.234], [5.238, 6.044, 19.738], [2.415, 2.981, 25.285], [7.9, 3.206, 20.307], [10.248, 4.73, 24.188], [8.14, 6.422, 20.792], [7.657, 6.483, 25.272], [2.416, 9.982, 25.286], [9.133, 9.981, 23.888], [0.71, 6.871, 19.855], [2.385, 8.323, 21.616], [6.408, 2.981, 23.682], [6.275, 9.96, 21.406], [9.514, 7.562, 18.137], [10.444, 1.393, 21.998], [7.656, 2.979, 25.271], [3.564, 8.232, 25.701], [4.995, 4.735, 24.166], [3.825, 4.59, 19.836], [6.306, 6.479, 21.417], [1.161, 2.976, 23.703], [3.879, 2.984, 23.886], [0.935, 3.138, 18.245], [9.281, 1.67, 20.29], [10.334, 8.142, 22.015], [4.994, 8.236, 24.164], [4.996, 1.235, 24.165], [2.684, 4.945, 21.409], [1.12, 8.234, 25.662], [8.803, 4.729, 25.703], [1.843, 2.169, 16.897], [10.249, 8.233, 24.187], [5.043, 2.907, 19.933], [2.442, 1.273, 21.933], [2.511, 2.838, 19.764], [1.12, 1.234, 25.662], [8.806, 1.229, 25.704], [5.107, 1.238, 22.034], [9.134, 6.482, 23.893], [3.563, 4.734, 25.7], [0.07, 3.24, 20.175], [10.054, 0.892, 14.285], [4.925, 1.274, 14.477], [0.53, 10.09, 17.599], [8.61, 8.296, 15.183], [2.542, 5.128, 18.396], [5.772, 2.137, 11.812], [1.192, 7.664, 12.449], [2.272, 10.426, 19.764], [9.37, 3.233, 15.433], [7.006, 6.15, 14.292], [7.023, 0.257, 17.945], [3.668, 8.232, 19.117], [5.106, 10.373, 19.85], [2.472, 0.159, 15.183], [3.729, 3.446, 15.552], [1.556, 1.458, 8.158], [4.626, 7.366, 15.646], [7.898, 5.027, 18.403]]}, "structure_after_r2SCAN": {"cell_angstrom": [10.5, 10.5, 31.0], "elements": "Si Si Si O O Si O Si O O O O O Si O Si O Si O O O Si O O Si O O O O O Si Si Si O Si Si O Si O O O O Si O Si O O O O O Si Si O O O Si Si O O O Si O O Si O O O O O O O O Hf O O O Hf O O O O O O O O O O O Hf Hf O O O O Hf O Hf Hf Hf Hf Hf O O O O Hf O Hf O Hf Hf O O O O Hf O O Hf O Hf Hf Hf O O Hf Hf O Hf Hf O O O O Hf O O O O O O O O O O O Rb Rb O Rb Rb O Rb O Rb Rb O Rb Rb Rb Rb Rb", "tags": "100000100111101010100010000011111100110000011010001111111110111101101000122212212212222111111221112121211212122211211122211221112212212111221221111111111111111111", "positions_angstrom": [[4.057, 5.85, 11.997], [4.351, 6.326, 8.878], [2.448, 8.462, 8.029], [2.838, 4.144, 6.189], [7.627, 9.33, 5.331], [5.653, 1.527, 7.778], [5.264, 0.636, 9.05], [7.677, 0.293, 6.026], [6.146, 0.677, 6.459], [0.212, 4.298, 12.496], [6.506, 7.485, 12.012], [3.917, 6.109, 10.411], [4.003, 7.351, 12.659], [7.079, 5.138, 6.132], [5.308, 9.653, 13.149], [1.261, 4.443, 6.439], [1.726, 3.958, 10.366], [0.442, 7.311, 6.38], [4.74, 9.024, 10.652], [1.574, 8.473, 6.646], [0.241, 3.421, 5.638], [9.214, 2.897, 5.954], [8.136, 5.202, 12.085], [8.537, 1.519, 5.295], [8.112, 7.9, 5.961], [5.745, 7.101, 8.72], [7.882, 7.853, 7.582], [10.353, 6.924, 7.831], [9.635, 4.003, 10.137], [9.188, 10.544, 12.148], [10.211, 7.533, 9.381], [9.784, 10.452, 10.661], [6.881, 6.047, 12.8], [0.458, 6.253, 10.175], [7.291, 6.694, 8.571], [4.309, 4.074, 6.868], [5.964, 10.194, 15.632], [5.179, 8.442, 12.148], [3.362, 9.729, 8.377], [4.557, 2.524, 7.18], [8.149, 4.062, 5.57], [8.451, 0.153, 7.444], [8.473, 1.536, 8.312], [9.671, 8.936, 10.135], [4.139, 10.205, 9.744], [7.405, 5.312, 7.723], [1.322, 8.4, 9.185], [3.285, 7.091, 7.943], [7.002, 2.208, 8.382], [9.685, 7.836, 5.527], [5.764, 0.402, 14.226], [9.235, 4.059, 11.736], [8.498, 6.783, 9.646], [2.844, 4.888, 12.548], [8.648, 2.651, 12.265], [8.756, 1.248, 13.204], [2.037, 0.745, 11.666], [8.986, 1.048, 9.732], [3.285, 0.797, 10.563], [4.376, 4.826, 8.302], [1.706, 3.829, 11.984], [5.48, 5.161, 12.392], [2.045, 2.29, 12.323], [0.51, 4.744, 9.604], [0.984, 4.418, 8.059], [0.764, 0.643, 10.627], [2.132, 10.096, 12.693], [9.368, 2.627, 7.552], [7.214, 0.874, 13.536], [7.318, 6.586, 5.397], [1.026, 5.926, 5.801], [5.529, 4.662, 5.942], [1.402, 8.281, 21.284], [3.818, 8.162, 23.445], [6.305, 2.915, 25.204], [3.818, 11.661, 23.446], [6.369, 4.474, 21.07], [6.348, 8.162, 23.247], [1.1, 8.158, 23.268], [1.475, 8.95, 16.085], [6.304, 6.413, 25.201], [3.506, 2.908, 25.265], [5.453, 6.35, 21.518], [8.745, 9.91, 25.267], [1.06, 6.408, 25.224], [6.305, 9.918, 25.197], [9.074, 4.655, 23.453], [9.931, 11.62, 19.764], [0.75, 7.917, 17.518], [9.213, 9.547, 19.795], [7.522, 2.612, 20.908], [0.178, 6.479, 21.713], [0.036, 6.153, 16.89], [6.347, 11.669, 23.243], [2.357, 8.159, 24.848], [9.64, 3.363, 17.865], [1.3, 4.855, 21.209], [3.626, 2.891, 19.913], [10.192, 2.906, 23.747], [1.152, 11.68, 21.027], [7.598, 11.66, 24.832], [5.272, 9.849, 21.586], [1.102, 11.66, 23.267], [7.367, 10.404, 19.93], [5.253, 7.72, 19.265], [2.356, 4.657, 24.847], [7.906, 4.852, 19.973], [10.189, 6.406, 23.75], [8.123, 7.977, 20.454], [7.598, 8.159, 24.834], [2.357, 11.659, 24.848], [9.074, 11.658, 23.451], [0.708, 8.543, 19.438], [2.345, 10.022, 21.18], [6.349, 4.658, 23.245], [6.18, 11.609, 20.993], [9.384, 8.995, 17.794], [10.379, 3.036, 21.58], [7.597, 4.656, 24.834], [3.505, 9.909, 25.264], [4.936, 6.411, 23.728], [3.851, 6.269, 19.426], [6.266, 8.178, 20.991], [1.102, 4.653, 23.265], [3.82, 4.66, 23.449], [0.854, 4.524, 17.777], [9.209, 3.253, 19.914], [10.305, 9.772, 21.591], [4.935, 9.913, 23.726], [4.937, 2.911, 23.727], [2.643, 6.593, 20.951], [1.061, 9.91, 25.225], [8.744, 6.406, 25.265], [1.705, 3.576, 16.346], [10.19, 9.909, 23.75], [5.04, 4.572, 19.47], [2.384, 2.975, 21.451], [2.521, 4.519, 19.179], [1.061, 2.911, 25.224], [8.747, 2.906, 25.266], [5.035, 2.905, 21.576], [9.075, 8.158, 23.455], [3.504, 6.41, 25.262], [0.062, 4.783, 19.698], [9.692, 1.38, 14.444], [4.802, 1.659, 14.09], [0.261, 11.513, 17.196], [8.373, 8.877, 15.153], [2.653, 6.971, 17.962], [5.715, 2.422, 11.6], [1.096, 7.856, 13.444], [2.179, 12.116, 19.302], [9.324, 4.134, 15.173], [7.102, 6.21, 14.341], [7.14, 1.259, 17.523], [3.61, 9.908, 18.704], [5.072, 12.044, 19.373], [2.279, 1.021, 14.932], [4.219, 3.908, 15.58], [1.598, 1.495, 8.141], [4.219, 8.065, 15.818], [7.844, 6.536, 18.03]]}, "run_times": ["melt and quench of 2 cells with the learned potential PET-MAD, 64 runs (162 atoms): 3,650 to 7,437 s each on 4 vCPUs (AMD EPYC).", "r²SCAN relaxation, 106 runs (162 atoms): 187 to 972 s each on 16 vCPUs (AMD EPYC, Intel Xeon).", "HSE06 single point, 4 runs (162 atoms): 448 to 1,031 s each on 16 vCPUs (AMD EPYC, Intel Xeon).", "r²SCAN relaxation (162 atoms): 435 s on 16 vCPUs (AMD EPYC)."]}